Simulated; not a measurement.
{"formula": "Rb2ZrF6", "space_group": "P-3m1", "property": "the optical frequencies, with the atoms that move in each", "method": {"name": "lattice dynamics at Γ, starting from the crystal as relaxed in r²SCAN+D4", "program": "our DFT code", "run_in": "r²SCAN+D4", "as_run": ["Our DFT code calculated the vibrations at Γ from displacements in r²SCAN+D4, for the relaxed crystal."], "in_general": "The harmonic frequencies at the zone centre of the primitive cell are calculated in the ground state's own method and magnetic order, for a metal or an insulator. They leave out the longitudinal shift, anharmonicity and the rest of the zone, so they can't show that a crystal is stable. Against 15 or more crystals' measurements, r²SCAN's and HSE06's highest frequency was typically 2 or 3% off, more if soft. Our DFT code gives the force constants, or VASP the forces on displaced atoms, from which our own scripts take them. The scripts impose the crystal's symmetry and the acoustic sum rule, and find the modes."}, "notes": ["Our DFT code calculated the vibrations at Γ from displacements in r²SCAN+D4, for the relaxed crystal."], "structure": {"cell": {"a": 6.107, "c": 4.748}, "sites": [["Rb", "2d", "1/3", "2/3", 0.3012], ["Zr", "1a", 0, 0, 0], ["F", "6i", 0.1596, 0.8404, 0.7686]], "relaxed_in": "r²SCAN+D4", "starting_structure": "a measured one from the Crystallography Open Database"}, "values": {"lowest_optical_vibration_at_Γ_in_cm⁻¹": 45, "highest_vibration_at_Γ_without_the_longitudinal_shift_in_cm⁻¹": 579}, "notes_on_the_results": {"notes": ["Optical vibrations at Γ in cm⁻¹, each with the element that has the largest share of its kinetic energy: 45 (100% F), 75 (100% Rb), 78 (×2, 83% F), 88 (×2, 83% Rb), 89 (54% Rb), 92 (×2, 53% Rb), 145 (×2, 100% F), 151 (100% F), 161 (65% F), 216 (×2, 65% F), 230 (×2, 100% F), 249 (100% F), 465 (×2, 100% F), 491 (77% F), 501 (×2, 70% F), 579 (100% F). In a polar crystal these are the transverse frequencies.", "Each element's frequency in cm⁻¹, if one of its atoms moved in every primitive cell, all in step, with the other atoms held, as a root mean square over sites and directions: Rb 77, Zr 288 and F 302. The root mean square of all the frequencies at Γ, with the three acoustic ones as zero, is 267 cm⁻¹."]}, "run_times": {"this_calculation": ["Our DFT code, r²SCAN+D4 finite-difference Γ-point phonons with their ground state (9 atoms, 80 k-points): 30 s on 16 vCPUs (AMD EPYC)."]}}